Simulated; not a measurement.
{"formula": "Pd8AuSb2", "space_group": "C2/m", "property": "electric field gradients and quadrupole couplings", "method": {"name": "r²SCAN", "program": "our DFT code", "known_error": "These runs use's own PAW data, which differ from the ground state's."}, "notes": ["The gradients are for atoms at rest. Vzz is the tensor's principal value of largest size. A coupling is the size of eQVzz/h, for the isotope's tabulated quadrupole moment Q (Stone, IAEA, INDC(NDS)-0833, 2021). A site's number counts its element's sites in the structure's order.", "Spin–orbit coupling is left out, which can move the gradients at and beside Au and Sb. In our tests it moved some heavy elements' by next to nothing, and Bi's in Bi₂Se₃ by over half."], "caution": "Some of these results are doubtful; see the notes after them.", "structure": {"cell": {"a": 14.632, "b": 4.067, "c": 6.518, "beta": 111.1}, "sites": [["Pd", "4i", 0.0909, 0, 0.4597], ["Pd", "4i", 0.1742, 0, 0.9234], ["Pd", "4i", 0.3454, 0, 0.7749], ["Pd", "4i", 0.4641, 0, 0.2625], ["Au", "2a", 0, 0, 0], ["Sb", "4i", 0.2967, 0, 0.3293]], "relaxed_in": "r²SCAN", "starting_structure": "a calculated one from the Alexandria database"}, "values": {"sites": {"Pd1": {"Vzz_1e21_V_per_m2": -4.28, "asymmetry": 0.18, "isotope": "105Pd", "quadrupole_coupling_size_MHz": 68.3, "highest_NQR_line_MHz": 20.4}, "Pd2": {"Vzz_1e21_V_per_m2": 3.22, "asymmetry": 0.99, "isotope": "105Pd", "quadrupole_coupling_size_MHz": 51.3, "highest_NQR_line_MHz": 13.6}, "Pd3": {"Vzz_1e21_V_per_m2": -3.82, "asymmetry": 0.55, "isotope": "105Pd", "quadrupole_coupling_size_MHz": 61.0, "highest_NQR_line_MHz": 17.4}, "Pd4": {"Vzz_1e21_V_per_m2": 4.02, "asymmetry": 0.71, "isotope": "105Pd", "quadrupole_coupling_size_MHz": 64.1, "highest_NQR_line_MHz": 17.8}, "Au": {"Vzz_1e21_V_per_m2": -6.98, "asymmetry": 0.21, "Vzz_axis": "at 45° to its shortest bond (to Pd)", "isotope": "197Au", "quadrupole_coupling_size_MHz": 92.4, "highest_NQR_line_MHz": 46.5}, "Sb": {"Vzz_1e21_V_per_m2": -9.36, "asymmetry": 0.87, "isotope": "121Sb", "quadrupole_coupling_size_MHz": 123, "highest_NQR_line_MHz": 33.2}}}, "ground_state": {"method": "r²SCAN", "program": "our DFT code", "energy_above_hull_meV_per_atom": 39, "magnetic_order": "none"}, "notes_on_the_results": {"notes": ["By Löwdin's projections in our DFT code, Au's d orbitals hold 9.72 electrons, and dxy + dx²−y² − (dxz + dyz)/2 − dz² is +0.02, with z along the axis of Vzz. These counts move charge from anions to cations, so they compare only between sites with like neighbours, and to about 0.03 electron. A positive imbalance makes Vzz more positive, but uneven p orbitals, which aren't counted, often outweigh it.", "The gradient at Pd1, Pd2, Pd3 and Pd4 is what is left of large parts that cancel. In our repeats of gradients over 0.3 × 10²¹ V/m² that passed our other checks, our DFT code's and VASP's sizes differed by over a quarter at 3 of 36 sites of Pd.", "The gradient at Au is less sure than the known error says. Those of linear gold(I) were 11 to 38% too small, and those of square-planar gold(III) up to 1.9 mm/s off, most of all where the measured one is near zero.", "At Pd1, Pd2, Pd3, Pd4 and Sb, a coarser mesh of k-points may change the gradient by up to a quarter, or by 0.04 × 10²¹ V/m² where it is small.", "Where the asymmetry is near 1, Vzz's sign and axis say little."]}, "run_times": {"this_property": ["Our DFT code, r²SCAN single point with electric field gradients (11 atoms, 1,080 k-points): 89 s on 16 vCPUs (Intel Xeon).", "Our DFT code, r²SCAN single point with electric field gradients on a coarser k-mesh as a check (11 atoms, 512 k-points): 98 s on 4 vCPUs (Intel Xeon).", "Our DFT code, r²SCAN single point (11 atoms, 512 k-points): 27 s on 16 vCPUs (AMD EPYC).", "Together these used 37 vCPU-minutes."]}}